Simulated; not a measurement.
{"series": "A free film of a compound in the phase tetragonal (P4₂/nmc) with (110) faces, 12 layers of cations thick, at its crystal's own lattice, bare", "what_changes": "the compound", "about": "These values are gathered from the members' own records, and the series may have further members that aren't given here. A pair of members is compared in the methods that have both. The methods disagree on it if two put it in opposite orders, each by more than any stated margin, and it's otherwise too close to tell if one is within that margin. Signs are counted likewise. A percentage is null where the mean size is within the margin. Agreement between methods doesn't show that they're right.", "quantities": [{"quantity": "the mean surface energy of its two faces, in J/m²", "methods_and_checks": ["Single points, in VASP unless another code is named, on r²SCAN+rVV10 structures that the learned potential PET-MAD searched, at 0 K with static nuclei. One-shot HSE06 is HSE06's energy and levels on r²SCAN+rVV10's orbitals, without self-consistency. r²SCAN+rVV10's bare surface energies, as means over Wulff shapes, against 17 measured on oxides, nearly all by calorimetry on powders: 28% off on average (our mark is 25%), and 7 are too large in size; the changes between them are 79% off (mark 50%), and 37 of 49 go the right way. This missed our marks. The measurements disagree too: monoclinic ZrO2 has 3.45 J/m² by its heat of solution (Radha et al., 2009), and 1.93 by that of adsorbing water (Drazin and Castro, 2015). r²SCAN+rVV10's shifts of the outer atoms, against 18 from diffraction on TiO2, Al2O3, MgO and ZnO: 64% off on average (our mark is 40%), and 12 are too large in size; 16 of 18 have the right sign. This missed our marks. A search with twice the effort, from another seed, found a lower form, by over 0.02 J/m², in 0 of 40 bare films that keep their phase. The largest gain was 0.00 J/m², or 0% of their mean surface energy. The records give the forms so found, but a film with no such start may have missed as much."], "members": [{"member": "HfO2", "note": "A film that we count as having left this phase is 0.96 J/m² lower in r²SCAN+rVV10. Any faces with which it leaves its phase are passed over, so its faces needn't be those that it has at other thicknesses.", "r²SCAN+rVV10": 2.071, "r²SCAN": 1.749, "PBEsol": 1.693, "LDA": 2.073, "one-shot HSE06": 1.576}, {"member": "ZrO2", "note": "A film that we count as having left this phase is 0.57 J/m² lower in r²SCAN+rVV10. Any faces with which it leaves its phase are passed over, so its faces needn't be those that it has at other thicknesses.", "r²SCAN+rVV10": 1.976, "r²SCAN": 1.696, "PBEsol": 1.669, "LDA": 2.037, "one-shot HSE06": 1.596}, {"member": "Hf0.5Zr0.5O2", "note": "A film that we count as having left this phase is 0.79 J/m² lower in r²SCAN+rVV10. Any faces with which it leaves its phase are passed over, so its faces needn't be those that it has at other thicknesses.", "r²SCAN+rVV10": 2.015, "r²SCAN": 1.713, "PBEsol": 1.673, "LDA": 2.046, "one-shot HSE06": 1.575}], "agreement": {"margin": 0.02, "all methods": {"on_each_member's_sign": {"agree": 3, "disagree": 0}, "on_each_pair's_order": {"agree": 0, "disagree": 1, "too_close_to_tell": 2}}, "r²SCAN against r²SCAN+rVV10": {"on_each_member's_sign": {"agree": 3, "disagree": 0}, "on_each_pair's_order": {"agree": 2, "disagree": 0, "too_close_to_tell": 1}, "mean_difference": -0.301, "mean_absolute_difference_as_percent_of_the_mean_size": 14.9, "mean_absolute_difference_in_changes_between_members_as_percent_of_their_mean_size": 44.2}, "PBEsol against r²SCAN+rVV10": {"on_each_member's_sign": {"agree": 3, "disagree": 0}, "on_each_pair's_order": {"agree": 1, "disagree": 0, "too_close_to_tell": 2}, "mean_difference": -0.342, "mean_absolute_difference_as_percent_of_the_mean_size": 16.9, "mean_absolute_difference_in_changes_between_members_as_percent_of_their_mean_size": 74.7}, "LDA against r²SCAN+rVV10": {"on_each_member's_sign": {"agree": 3, "disagree": 0}, "on_each_pair's_order": {"agree": 2, "disagree": 0, "too_close_to_tell": 1}, "mean_difference": 0.0313, "mean_absolute_difference_as_percent_of_the_mean_size": 1.6, "mean_absolute_difference_in_changes_between_members_as_percent_of_their_mean_size": 62.1}, "one-shot HSE06 against r²SCAN+rVV10": {"on_each_member's_sign": {"agree": 3, "disagree": 0}, "on_each_pair's_order": {"agree": 0, "disagree": 1, "too_close_to_tell": 2}, "mean_difference": -0.438, "mean_absolute_difference_as_percent_of_the_mean_size": 21.7, "mean_absolute_difference_in_changes_between_members_as_percent_of_their_mean_size": 121.1}}}, {"quantity": "the film's energy over the compound's usual crystal, in meV per cation", "methods_and_checks": ["Single points, in VASP unless another code is named, on r²SCAN+rVV10 structures that the learned potential PET-MAD searched, at 0 K with static nuclei. One-shot HSE06 is HSE06's energy and levels on r²SCAN+rVV10's orbitals, without self-consistency. r²SCAN+rVV10's bare surface energies, as means over Wulff shapes, against 17 measured on oxides, nearly all by calorimetry on powders: 28% off on average (our mark is 25%), and 7 are too large in size; the changes between them are 79% off (mark 50%), and 37 of 49 go the right way. This missed our marks. The measurements disagree too: monoclinic ZrO2 has 3.45 J/m² by its heat of solution (Radha et al., 2009), and 1.93 by that of adsorbing water (Drazin and Castro, 2015). r²SCAN+rVV10's shifts of the outer atoms, against 18 from diffraction on TiO2, Al2O3, MgO and ZnO: 64% off on average (our mark is 40%), and 12 are too large in size; 16 of 18 have the right sign. This missed our marks. A search with twice the effort, from another seed, found a lower form, by over 0.02 J/m², in 0 of 40 bare films that keep their phase. The largest gain was 0.00 J/m², or 0% of their mean surface energy. The records give the forms so found, but a film with no such start may have missed as much."], "members": [{"member": "HfO2", "note": "A film that we count as having left this phase is 0.96 J/m² lower in r²SCAN+rVV10. Any faces with which it leaves its phase are passed over, so its faces needn't be those that it has at other thicknesses.", "r²SCAN+rVV10": 407.8, "r²SCAN": 384.0, "PBEsol": 363.7, "LDA": 394.9, "one-shot HSE06": 368.6}, {"member": "ZrO2", "note": "A film that we count as having left this phase is 0.57 J/m² lower in r²SCAN+rVV10. Any faces with which it leaves its phase are passed over, so its faces needn't be those that it has at other thicknesses.", "r²SCAN+rVV10": 332.8, "r²SCAN": 313.1, "PBEsol": 308.2, "LDA": 335.0, "one-shot HSE06": 316.3}, {"member": "Hf0.5Zr0.5O2", "note": "A film that we count as having left this phase is 0.79 J/m² lower in r²SCAN+rVV10. Any faces with which it leaves its phase are passed over, so its faces needn't be those that it has at other thicknesses.", "r²SCAN+rVV10": 369.7, "r²SCAN": 347.8, "PBEsol": 334.9, "LDA": 363.8, "one-shot HSE06": 340.7}], "agreement": {"margin": 3.0, "all methods": {"on_each_member's_sign": {"agree": 3, "disagree": 0}, "on_each_pair's_order": {"agree": 3, "disagree": 0}}, "r²SCAN against r²SCAN+rVV10": {"on_each_member's_sign": {"agree": 3, "disagree": 0}, "on_each_pair's_order": {"agree": 3, "disagree": 0}, "mean_difference": -21.8, "mean_absolute_difference_as_percent_of_the_mean_size": 5.9, "mean_absolute_difference_in_changes_between_members_as_percent_of_their_mean_size": 5.5}, "PBEsol against r²SCAN+rVV10": {"on_each_member's_sign": {"agree": 3, "disagree": 0}, "on_each_pair's_order": {"agree": 3, "disagree": 0}, "mean_difference": -34.5, "mean_absolute_difference_as_percent_of_the_mean_size": 9.3, "mean_absolute_difference_in_changes_between_members_as_percent_of_their_mean_size": 26.0}, "LDA against r²SCAN+rVV10": {"on_each_member's_sign": {"agree": 3, "disagree": 0}, "on_each_pair's_order": {"agree": 3, "disagree": 0}, "mean_difference": -5.53, "mean_absolute_difference_as_percent_of_the_mean_size": 1.9, "mean_absolute_difference_in_changes_between_members_as_percent_of_their_mean_size": 20.1}, "one-shot HSE06 against r²SCAN+rVV10": {"on_each_member's_sign": {"agree": 3, "disagree": 0}, "on_each_pair's_order": {"agree": 3, "disagree": 0}, "mean_difference": -28.2, "mean_absolute_difference_as_percent_of_the_mean_size": 7.6, "mean_absolute_difference_in_changes_between_members_as_percent_of_their_mean_size": 30.3}}}, {"quantity": "the film's gap, in eV", "methods_and_checks": ["Single points, in VASP unless another code is named, on r²SCAN+rVV10 structures that the learned potential PET-MAD searched, at 0 K with static nuclei. One-shot HSE06 is HSE06's energy and levels on r²SCAN+rVV10's orbitals, without self-consistency. The crystals' ionisation energies in HSE06, one-shot or self-consistent, against 9 from photoemission on oxides and GaN: 7% off on average (our mark is 10%), and 3 are too large in size; the changes between them are 71% off (mark 50%), and 24 of 27 go the right way. This missed our marks. A search with twice the effort, from another seed, found a lower form, by over 0.02 J/m², in 0 of 40 bare films that keep their phase. The largest gain was 0.00 J/m², or 0% of their mean surface energy. The records give the forms so found, but a film with no such start may have missed as much. One-shot gaps are wider than self-consistent ones by 10% in TiO2, 32% in CeO2, and within 5% of them in our other compounds that had both."], "members": [{"member": "HfO2", "note": "A film that we count as having left this phase is 0.96 J/m² lower in r²SCAN+rVV10. Any faces with which it leaves its phase are passed over, so its faces needn't be those that it has at other thicknesses.", "r²SCAN+rVV10": 4.31, "one-shot HSE06": 5.56}, {"member": "ZrO2", "note": "A film that we count as having left this phase is 0.57 J/m² lower in r²SCAN+rVV10. Any faces with which it leaves its phase are passed over, so its faces needn't be those that it has at other thicknesses.", "r²SCAN+rVV10": 3.9, "one-shot HSE06": 5.11}, {"member": "Hf0.5Zr0.5O2", "note": "A film that we count as having left this phase is 0.79 J/m² lower in r²SCAN+rVV10. Any faces with which it leaves its phase are passed over, so its faces needn't be those that it has at other thicknesses.", "r²SCAN+rVV10": 3.99, "one-shot HSE06": 5.25}], "agreement": {"margin": 0.05, "one-shot HSE06 against r²SCAN+rVV10": {"on_each_member's_sign": {"agree": 3, "disagree": 0}, "on_each_pair's_order": {"agree": 3, "disagree": 0}, "mean_difference": 1.24, "mean_absolute_difference_as_percent_of_the_mean_size": 30.5, "mean_absolute_difference_in_changes_between_members_as_percent_of_their_mean_size": 12.2}}}, {"quantity": "the crystal's ionisation energy through the film's faces, as their mean, in eV", "methods_and_checks": ["Single points, in VASP unless another code is named, on r²SCAN+rVV10 structures that the learned potential PET-MAD searched, at 0 K with static nuclei. One-shot HSE06 is HSE06's energy and levels on r²SCAN+rVV10's orbitals, without self-consistency. The crystals' ionisation energies in HSE06, one-shot or self-consistent, against 9 from photoemission on oxides and GaN: 7% off on average (our mark is 10%), and 3 are too large in size; the changes between them are 71% off (mark 50%), and 24 of 27 go the right way. This missed our marks. A search with twice the effort, from another seed, found a lower form, by over 0.02 J/m², in 0 of 40 bare films that keep their phase. The largest gain was 0.00 J/m², or 0% of their mean surface energy. The records give the forms so found, but a film with no such start may have missed as much. One-shot gaps are wider than self-consistent ones by 10% in TiO2, 32% in CeO2, and within 5% of them in our other compounds that had both."], "members": [{"member": "HfO2", "note": "A film that we count as having left this phase is 0.96 J/m² lower in r²SCAN+rVV10. Any faces with which it leaves its phase are passed over, so its faces needn't be those that it has at other thicknesses.", "r²SCAN+rVV10": 8.24, "one-shot HSE06": 8.95}, {"member": "ZrO2", "note": "A film that we count as having left this phase is 0.57 J/m² lower in r²SCAN+rVV10. Any faces with which it leaves its phase are passed over, so its faces needn't be those that it has at other thicknesses.", "r²SCAN+rVV10": 8.05, "one-shot HSE06": 8.77}, {"member": "Hf0.5Zr0.5O2", "note": "A film that we count as having left this phase is 0.79 J/m² lower in r²SCAN+rVV10. Any faces with which it leaves its phase are passed over, so its faces needn't be those that it has at other thicknesses.", "r²SCAN+rVV10": 8.14, "one-shot HSE06": 8.85}], "agreement": {"margin": 0.05, "one-shot HSE06 against r²SCAN+rVV10": {"on_each_member's_sign": {"agree": 3, "disagree": 0}, "on_each_pair's_order": {"agree": 3, "disagree": 0}, "mean_difference": 0.713, "mean_absolute_difference_as_percent_of_the_mean_size": 8.8, "mean_absolute_difference_in_changes_between_members_as_percent_of_their_mean_size": 5.3}}}, {"quantity": "the mean surface stress, in N/m", "methods_and_checks": ["Single points, in VASP unless another code is named, on r²SCAN+rVV10 structures that the learned potential PET-MAD searched, at 0 K with static nuclei. One-shot HSE06 is HSE06's energy and levels on r²SCAN+rVV10's orbitals, without self-consistency. It hasn't been checked against measurements. A search with twice the effort, from another seed, found a lower form, by over 0.02 J/m², in 0 of 40 bare films that keep their phase. The largest gain was 0.00 J/m², or 0% of their mean surface energy. The records give the forms so found, but a film with no such start may have missed as much."], "members": [{"member": "HfO2", "note": "A film that we count as having left this phase is 0.96 J/m² lower in r²SCAN+rVV10. Any faces with which it leaves its phase are passed over, so its faces needn't be those that it has at other thicknesses.", "r²SCAN+rVV10": 5.59}, {"member": "ZrO2", "note": "A film that we count as having left this phase is 0.57 J/m² lower in r²SCAN+rVV10. Any faces with which it leaves its phase are passed over, so its faces needn't be those that it has at other thicknesses.", "r²SCAN+rVV10": 6.79}, {"member": "Hf0.5Zr0.5O2", "note": "A film that we count as having left this phase is 0.79 J/m² lower in r²SCAN+rVV10. Any faces with which it leaves its phase are passed over, so its faces needn't be those that it has at other thicknesses.", "r²SCAN+rVV10": 5.88}]}]}